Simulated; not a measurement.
{"formula": "Rb2KUTe4", "space_group": "P2/m", "property": "magnetic ground state among collinear orders", "method": {"name": "r²SCAN+rVV10", "program": "dft", "known_error": "On compounds of Ce, Yb and the actinides in our tests, it told rightly whether a magnet has a net moment or is an antiferromagnet in 29 of 41, and gave moments to 30 of 43 that have no magnetic order. Its competing phases and elements may have used any of our builds. Put on one zero, their energies agreed within 0.13 meV per atom in nine of ten, but about one magnetic run in fifty ended in another state."}, "notes": ["The moments are spins alone, and a site's is that within a sphere whose radius is about 0.4 of its atom's shortest bond.", "A label such as Te1 counts that element's sites, in the structure's order.", "The values with spin–orbit coupling rest on a further run, with no atom moved and the spins started along c. All the others leave it out. A small change in an actinide's spin doesn't show that the coupling matters little.", "A partly filled 5f shell has several states in r²SCAN, and a calculation can end in one that is up to 0.1 eV per atom above the lowest, with another gap and another ranking of the magnetic orders.", "The moments on uranium are the spins alone, without the orbital moment, which opposes the spin and is usually as large or larger. The real moments on uranium, and their order, may be quite different, or they may vanish."], "caution": "Some of these results are doubtful; see the notes after them.", "values": {"magnetic_order": "antiferromagnetic", "kind_of_order_is_decided_in_this_method": true, "net_moment_μB_per_formula_unit": 0.0, "site_moments_μB": {"U": [1.73, -1.73], "Te1": [0.11, -0.11]}, "with_spin_orbit": {"sizes_of_spin_moments_μB": {"U": 1.55}}, "without_it_on_the_same_k_points": {"sizes_of_spin_moments_μB": {"U": 1.73}}, "list_of_orders": [{"order": "the ground state's order (spins opposed in all of the U–U pairs at 4.67 Å, none at 8.39 Å and none at 8.66 Å)", "energy_meV_per_magnetic_atom": -17.9}, {"order": "spins opposed in all of the U–U pairs at 4.67 Å, none at 8.39 Å and all at 8.66 Å", "energy_meV_per_magnetic_atom": -16.7}, {"order": "spins opposed in all of the U–U pairs at 4.67 Å, all at 8.39 Å and none at 8.66 Å", "energy_meV_per_magnetic_atom": -16.0}, {"order": "spins opposed in all of the U–U pairs at 4.67 Å, all at 8.39 Å and all at 8.66 Å", "energy_meV_per_magnetic_atom": -14.2}, {"order": "parallel spins", "energy_meV_per_magnetic_atom": 0}]}, "structure": {"cell": {"a": 8.399, "b": 4.654, "c": 8.667, "beta": 107.26}, "sites": [["Rb", "1a", 0, 0, 0], ["Rb", "1e", 0.5, 0.5, 0], ["K", "1f", 0, 0.5, 0.5], ["U", "1g", 0.5, 0, 0.5], ["Te", "2m", 0.2808, 0, 0.7068], ["Te", "2n", 0.2966, 0.5, 0.3024]], "relaxed_in": "r²SCAN+rVV10", "starting_structure": "a calculated one from the Alexandria database"}, "ground_state": {"method": "r²SCAN+rVV10", "program": "dft", "energy_above_hull_meV_per_atom": 57}, "notes_on_the_results": {"notes": ["By their coarse meshes of k-points, the list's energies can be several meV off.", "Spins are opposed in all of the U–U pairs at 4.65 Å. The spins form alternating (010) layers, 4.7 Å apart.", "This is the lowest state found from nine collinear starts. The list's distances and energies, per U, are from rougher runs with fewer k-points, on the structure relaxed from parallel spins. With the two compared states relaxed and with the full k-points, this state lies 18.3 meV per U below parallel spins. The list leaves out further states, from −4.4 up. In the list, the state at 0 is a metal.", "In r²SCAN+rVV10, a gap as narrow as this crystal's is often half the real one, or less."]}}